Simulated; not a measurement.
{"formula": "Sc4Co2CuZn", "space_group": "R-3m", "property": "magnetic ground state among collinear orders", "method": {"name": "r²SCAN", "program": "dft", "known_error": "On metals of V to Ni other than oxides and halides in our tests, it told rightly whether a magnet has a net moment or is an antiferromagnet in 82 of 96, made strong magnets' net moments 14% too large on average, and gave moments to 13 of 22 that have no magnetic order. Its competing phases and elements may have used any of our builds. Put on one zero, their energies agreed within 0.13 meV per atom in nine of ten, but about one magnetic run in fifty ended in another state."}, "notes": ["The moments are spins alone, and a site's is that within a sphere whose radius is about 0.4 of its atom's shortest bond.", "A label such as Sc1 counts that element's sites, in the structure's order.", "The polarisation is averaged over about 0.1 eV.", "Moments that are too large can reverse the polarisation's sign, as they do in iron.", "r²SCAN puts the magnetic metals Cr, Fe and Co too low in energy beside many of their compounds, so one that has been made can seem unstable, most of all where that element is among its competing phases.", "In our tests r²SCAN made most magnetic metals' net moments too large, a few by over half. A weak moment can be several times too large, and even a large one may not be real."], "caution": "Some of these results are doubtful; see the notes after them.", "values": {"magnetic_order": "ferromagnetic", "kind_of_order_is_decided_in_this_method": true, "net_moment_μB_per_formula_unit": 0.85, "magnetisation_T": 0.075, "site_moments_μB": {"Sc1": -0.22, "Sc2": -0.21, "Co": 1.4, "Cu": -0.04, "Zn": -0.05}, "spin_polarisation_at_fermi_level_percent": 11, "list_of_orders": [{"order": "parallel spins", "energy_meV_per_magnetic_atom": 0}, {"order": "spins opposed in all of the Co–Co pairs at 4.52 Å and none at 4.59 Å", "energy_meV_per_magnetic_atom": 11.3}, {"order": "spins opposed in 1/3 of the Co–Co pairs at 4.52 Å and 2/3 at 4.59 Å", "energy_meV_per_magnetic_atom": 15.7}, {"order": "spins opposed in 2/3 of the Co–Co pairs at 4.52 Å and 2/3 at 4.59 Å", "energy_meV_per_magnetic_atom": 28}]}, "structure": {"cell": {"a": 4.554, "c": 22.293}, "sites": [["Sc", "6c", 0, 0, 0.1235], ["Sc", "6c", 0, 0, 0.3736], ["Co", "6c", 0, 0, 0.249], ["Cu", "3a", 0, 0, 0], ["Zn", "3b", 0, 0, 0.5]], "relaxed_in": "r²SCAN", "starting_structure": "a calculated one from the Alexandria database"}, "ground_state": {"method": "r²SCAN", "program": "dft", "energy_above_hull_meV_per_atom": 46}, "notes_on_the_results": {"notes": ["By their coarse meshes of k-points, the list's energies can be several meV off.", "This is the lowest state found from nine collinear starts. The list's distances and energies, per Co, are from rougher runs with fewer k-points, on the structure relaxed from parallel spins. With the two compared states relaxed and with the full k-points, the best other state of short period (spins opposed in 2/3 of the pairs at 4.52 Å and 2/3 at 4.59 Å) lies 29 meV per Co higher. An order that turns over less often, as with two layers up and two down, or unevenly, as with one spin in four, lies closer to parallel spins, at +13.0 meV per Co with the full k-points, but isn't counted as the best other state. At least one more order whose period is longer than the shortest in its direction lies closer too, and isn't counted either. The list leaves out further states, from +35 up."]}}